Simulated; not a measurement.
{"formula": "C16H12F6N2O2Pd", "space_group": "P-1", "property": "electric field gradients and quadrupole couplings", "method": {"name": "r²SCAN+rVV10", "program": "dft", "known_error": "In our tests on 74 crystals, 83 quadrupole couplings of various elements lay typically 10% from the measured ones, and within 25% four times in five, though small ones can be far off."}, "notes": ["The gradients are for atoms at rest. Vzz is the tensor's principal value of largest size. A coupling is the size of eQVzz/h, for the isotope's tabulated quadrupole moment Q (Stone, IAEA, INDC(NDS)-0833, 2021). A site's number counts its element's sites in the structure's order.", "Our tests had no ²H, and no ¹⁴N in a molecule. Where water or a CH₃, NH₃ or NH₄ group turns, a measured coupling is an average, and can be far smaller.", "The remaining notes are on the crystal's structure and ground state.", "In a crystal of molecules, the gap in r²SCAN+rVV10 was typically 35 to 45% narrower than by G₀W₀ in our tests."], "caution": "Some of these results are doubtful; see the notes after them.", "structure": {"cell": {"a": 6.883, "b": 10.903, "c": 11.77, "alpha": 65.88, "beta": 81.79, "gamma": 81.04}, "sites": [["N", "2i", 0.2068, 0.1729, 0.4154], ["N", "2i", 0.2496, 0.009, 0.3012], ["H", "2i", 0.1152, 0.5595, 0.2624], ["H", "2i", 0.13, 0.4246, 0.1362], ["H", "2i", 0.1449, 0.9189, 0.8892], ["H", "2i", 0.1618, 0.4404, 0.4914], ["H", "2i", 0.2159, 0.1875, 0.5828], ["H", "2i", 0.2324, 0.5016, 0.6832], ["H", "2i", 0.2643, 0.005, 0.0218], ["H", "2i", 0.3312, 0.7812, 0.9463], ["H", "2i", 0.3627, 0.6409, 0.8394], ["H", "2i", 0.3955, 0.9472, 0.852], ["H", "2i", 0.4594, 0.4841, 0.7435], ["H", "2i", 0.4473, 0.5377, 0.5794], ["Pd", "2i", 0.2535, 0.9707, 0.4834], ["C", "2i", 0.1405, 0.4503, 0.306], ["C", "2i", 0.1495, 0.3752, 0.2346], ["C", "2i", 0.1652, 0.3848, 0.433], ["C", "2i", 0.1777, 0.2847, 0.9914], ["C", "2i", 0.1858, 0.2348, 0.2907], ["C", "2i", 0.1969, 0.2453, 0.4846], ["C", "2i", 0.2095, 0.1595, 0.1036], ["C", "2i", 0.2099, 0.1434, 0.2284], ["C", "2i", 0.2505, 0.0304, 0.1021], ["C", "2i", 0.274, 0.941, 0.2252], ["C", "2i", 0.2917, 0.8745, 0.8678], ["C", "2i", 0.2918, 0.853, 0.7502], ["C", "2i", 0.3284, 0.7932, 0.2669], ["C", "2i", 0.332, 0.7231, 0.7512], ["C", "2i", 0.3331, 0.6895, 0.6483], ["C", "2i", 0.3726, 0.5443, 0.665], ["O", "2i", 0.2537, 0.962, 0.655], ["O", "2i", 0.2999, 0.7719, 0.5374], ["F", "2i", -0.0014, 0.3561, 0.9981], ["F", "2i", 0.1897, 0.7183, 0.3473], ["F", "2i", 0.1872, 0.2593, 0.888], ["F", "2i", 0.3538, 0.7586, 0.1671], ["F", "2i", 0.3123, 0.3727, 0.9691], ["F", "2i", 0.4987, 0.7501, 0.3223]], "relaxed_in": "r²SCAN+rVV10", "starting_structure": "a measured one from the Crystallography Open Database"}, "values": {"sites": {"N1": {"Vzz_1e21_V_per_m2": -3.58, "asymmetry": 0.38, "Vzz_axis": "at 56° to its shortest bond (to C)", "isotope": "14N", "quadrupole_coupling_size_MHz": 1.77, "highest_NQR_line_MHz": 1.49}, "N2": {"Vzz_1e21_V_per_m2": 3.41, "asymmetry": 0.37, "Vzz_axis": "at 37° to its shortest bond (to C)", "isotope": "14N", "quadrupole_coupling_size_MHz": 1.68, "highest_NQR_line_MHz": 1.42}, "H1": {"Vzz_1e21_V_per_m2": 2.84, "asymmetry": 0.04, "isotope": "2H", "quadrupole_coupling_size_MHz": 0.196, "highest_NQR_line_MHz": 0.149}, "H2": {"Vzz_1e21_V_per_m2": 2.91, "asymmetry": 0.08, "isotope": "2H", "quadrupole_coupling_size_MHz": 0.201, "highest_NQR_line_MHz": 0.155}, "H3": {"Vzz_1e21_V_per_m2": 2.76, "asymmetry": 0.03, "isotope": "2H", "quadrupole_coupling_size_MHz": 0.191, "highest_NQR_line_MHz": 0.145}, "H4": {"Vzz_1e21_V_per_m2": 2.9, "asymmetry": 0.06, "isotope": "2H", "quadrupole_coupling_size_MHz": 0.201, "highest_NQR_line_MHz": 0.153}, "H5": {"Vzz_1e21_V_per_m2": 2.76, "asymmetry": 0.07, "isotope": "2H", "quadrupole_coupling_size_MHz": 0.191, "highest_NQR_line_MHz": 0.146}, "H6": {"Vzz_1e21_V_per_m2": 2.82, "asymmetry": 0.02, "isotope": "2H", "quadrupole_coupling_size_MHz": 0.195, "highest_NQR_line_MHz": 0.147}, "H7": {"Vzz_1e21_V_per_m2": 3.01, "asymmetry": 0.06, "isotope": "2H", "quadrupole_coupling_size_MHz": 0.208, "highest_NQR_line_MHz": 0.159}, "H8": {"Vzz_1e21_V_per_m2": 2.85, "asymmetry": 0.04, "isotope": "2H", "quadrupole_coupling_size_MHz": 0.197, "highest_NQR_line_MHz": 0.15}, "H9": {"Vzz_1e21_V_per_m2": 2.95, "asymmetry": 0.13, "isotope": "2H", "quadrupole_coupling_size_MHz": 0.204, "highest_NQR_line_MHz": 0.16}, "H10": {"Vzz_1e21_V_per_m2": 2.77, "asymmetry": 0.04, "isotope": "2H", "quadrupole_coupling_size_MHz": 0.191, "highest_NQR_line_MHz": 0.145}, "H11": {"Vzz_1e21_V_per_m2": 2.84, "asymmetry": 0.04, "isotope": "2H", "quadrupole_coupling_size_MHz": 0.196, "highest_NQR_line_MHz": 0.149}, "H12": {"Vzz_1e21_V_per_m2": 2.86, "asymmetry": 0.02, "isotope": "2H", "quadrupole_coupling_size_MHz": 0.197, "highest_NQR_line_MHz": 0.149}, "Pd": {"Vzz_1e21_V_per_m2": null}, "C1": {"Vzz_1e21_V_per_m2": 3.74, "asymmetry": 0.04}, "C2": {"Vzz_1e21_V_per_m2": 2.68, "asymmetry": 0.26}, "C3": {"Vzz_1e21_V_per_m2": 2.54, "asymmetry": 0.09}, "C4": {"Vzz_1e21_V_per_m2": -4.11, "asymmetry": 0.03}, "C5": {"Vzz_1e21_V_per_m2": -2.55, "asymmetry": 0.76}, "C6": {"Vzz_1e21_V_per_m2": -3.13, "asymmetry": 0.98}, "C7": {"Vzz_1e21_V_per_m2": 0.8, "asymmetry": 0.92}, "C8": {"Vzz_1e21_V_per_m2": -1.24, "asymmetry": 0.66}, "C9": {"Vzz_1e21_V_per_m2": 1.71, "asymmetry": 0.33}, "C10": {"Vzz_1e21_V_per_m2": 1.24, "asymmetry": 0.46}, "C11": {"Vzz_1e21_V_per_m2": 0.88, "asymmetry": 0.27}, "C12": {"Vzz_1e21_V_per_m2": 4.0, "asymmetry": 0.79}, "C13": {"Vzz_1e21_V_per_m2": -3.96, "asymmetry": 0.1}, "C14": {"Vzz_1e21_V_per_m2": -0.23, "asymmetry": 0.49}, "C15": {"Vzz_1e21_V_per_m2": 4.06, "asymmetry": 0.75}, "C16": {"Vzz_1e21_V_per_m2": 0.85, "asymmetry": 0.44}, "O1": {"Vzz_1e21_V_per_m2": 10.2, "asymmetry": 0.63, "isotope": "17O", "quadrupole_coupling_size_MHz": 6.31, "highest_NQR_line_MHz": 1.78}, "O2": {"Vzz_1e21_V_per_m2": 10.4, "asymmetry": 0.86, "isotope": "17O", "quadrupole_coupling_size_MHz": 6.43, "highest_NQR_line_MHz": 1.74}, "F1": {"Vzz_1e21_V_per_m2": 27.1, "asymmetry": 0.06}, "F2": {"Vzz_1e21_V_per_m2": 27.5, "asymmetry": 0.02}, "F3": {"Vzz_1e21_V_per_m2": 27.5, "asymmetry": 0.04}, "F4": {"Vzz_1e21_V_per_m2": 27.3, "asymmetry": 0.03}, "F5": {"Vzz_1e21_V_per_m2": 27.2, "asymmetry": 0.06}, "F6": {"Vzz_1e21_V_per_m2": 27.7, "asymmetry": 0.02}}}, "ground_state": {"method": "r²SCAN+rVV10", "program": "dft", "energy_above_hull_meV_per_atom": 287, "magnetic_order": "none"}, "notes_on_the_results": {"notes": ["In 10²¹ V/m², Vzz comes out as −9.35 (asymmetry 0.42) at Pd. That isn't given as a value, since it's what is left of large parts that cancel, on which our codes have disagreed.", "By Löwdin's projections, N1's p orbital along the axis of Vzz holds 1.44 electrons, and the two across it 1.23 each on average; N2's p orbital along the axis of Vzz holds 1.15 electrons, and the two across it 1.39 each on average. These counts move charge from anions to cations, so they compare only between sites with like neighbours, and to about 0.03 electron. In our tests such counts followed large changes of a gradient, but not always those of about 10%.", "Where the asymmetry is near 1, Vzz's sign and axis say little.", "The remaining notes are on the crystal's structure and ground state.", "Its volume ends 8% smaller than in the measured structure from which it began. The calculation leaves out thermal and zero-point expansion."]}, "run_times": {"this_property": ["r²SCAN+rVV10 single point with electric field gradients (78 atoms, 60 k-points): 77 s on 16 vCPUs (Intel Xeon).", "r²SCAN+rVV10 single point (78 atoms, 60 k-points): 1.9 min on 16 vCPUs (Intel Xeon).", "Together these used 51 vCPU-minutes."]}}